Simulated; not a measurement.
{"formula": "Mg4Pt15Al", "space_group": "P4/mmm", "property": "relaxed structure and formation energy", "method": {"name": "r²SCAN", "program": "our DFT code", "known_error": "On alloys and other crystals with few anions or none in our tests, it missed measured formation enthalpies by 0.05 eV per atom and volumes by 1.5% on average. Its competing phases and elements may have used any of our builds. Put on one zero, their energies agreed within 0.13 meV per atom in nine of ten, but about one magnetic run in fifty ended in another state."}, "notes": ["A learned potential took the relaxation's first steps, and DFT finished it. No distortion of lower symmetry was looked for, except any that an order of spins or orbitals brings, so the crystal may be unstable against one.", "The values with spin–orbit coupling rest on a further run, with no atom moved. All the others leave it out. In our tests on six compounds, our DFT code and VASP differed by 0.01 eV per atom on average in the coupling's effect on the formation energy.", "The hull is built from a list of measured and predicted phases of these elements, in the same method. Most of those were relaxed by a learned potential and then loosely by DFT, which in a few left the potential's cell as it was.", "In our tests the cohesive energies of 22 transition metals missed by 0.4 eV per atom on average, and a compound carries its elements' errors in proportion.", "The states at the Fermi level are averaged over about 0.1 eV.", "A label such as Mg1 counts that element's sites, in the structure's order.", "The formation energy is relative to hcp Mg, fcc Pt and fcc Al.", "Our list of phases has no other structure of this formula, so none was compared."], "values": {"formation_energy_eV_per_atom": -0.644, "energy_above_hull_meV_per_atom": 4, "cohesive_energy_eV_per_atom": 5.43, "band_gap_eV": 0.0, "states_at_fermi_level_per_eV_per_atom": 0.87, "unenhanced_sommerfeld_coefficient_mJ_per_K2_per_mol_of_atoms": 2.05, "density_g_per_cm3": 16.82, "volume_Å3_per_atom": 15.06, "magnetic_order": "none", "formation_energy_with_spin_orbit_eV_per_atom": -0.614, "band_gap_with_spin_orbit_eV": 0.0, "states_at_fermi_level_with_spin_orbit_per_eV_per_atom": 0.91, "dimensions_of_bonding": 3, "is_polar": false, "nearest_neighbours_Å": {"Pt–Al": 2.73, "Pt–Pt": 2.73, "Mg–Pt": 2.77}, "neighbours": {"Mg1 and Mg2": "12 Pt at 2.77 to 2.79 Å [cuboctahedron]", "Pt1": "8 Pt at 2.73 Å and 4 Al at 2.77 Å [cuboctahedron]", "Pt2, Pt3, Pt4 and Pt6": "8 Pt at 2.77 to 2.79 Å and 4 Mg at 2.77 to 2.78 Å [cuboctahedron]", "Pt5": "8 Pt (2 at 2.73, 4 at 2.77 and 2 at 2.79 Å), 2 Al at 2.73 Å and 2 Mg at 2.79 Å [cuboctahedron]", "Al": "12 Pt (8 at 2.73 and 4 at 2.77 Å) [cuboctahedron]"}, "shortest_distances_of_other_pairs_Å": {"Mg–Al": 3.9, "Mg–Mg": 3.92, "Al–Al": 3.92}, "lowest_mixture_of_other_formulas": [{"formula": "MgPt3", "space_group": "Pm-3m", "share_of_atoms": 0.8, "formation_energy_eV_per_atom": -0.625, "structure_is_from": "the Materials Project"}, {"formula": "Pt3Al", "space_group": "P4/mbm", "share_of_atoms": 0.2, "formation_energy_eV_per_atom": -0.736, "structure_is_from": "the Materials Project"}], "energy_above_that_mixture_meV_per_atom": 4}, "structure": {"cell": {"a": 3.921, "c": 19.593}, "sites": [["Mg", "2g", 0, 0, 0.1988], ["Mg", "2g", 0, 0, 0.3994], ["Pt", "1c", 0.5, 0.5, 0], ["Pt", "2e", 0, 0.5, 0.5], ["Pt", "2h", 0.5, 0.5, 0.1984], ["Pt", "2h", 0.5, 0.5, 0.3996], ["Pt", "4i", 0, 0.5, 0.0973], ["Pt", "4i", 0, 0.5, 0.2992], ["Al", "1a", 0, 0, 0]], "relaxed_in": "r²SCAN", "before_relaxation": {"source": "a guess, made by putting other elements into another crystal's structure, and relaxing or resizing it with learned potentials", "space_group": "P4/mmm", "cell": {"a": 3.922, "c": 19.628}, "sites": [["Mg", "2g", 0, 0, 0.1987], ["Mg", "2g", 0, 0, 0.3997], ["Pt", "1c", 0.5, 0.5, 0], ["Pt", "2e", 0, 0.5, 0.5], ["Pt", "2h", 0.5, 0.5, 0.1987], ["Pt", "2h", 0.5, 0.5, 0.3997], ["Pt", "4i", 0, 0.5, 0.0974], ["Pt", "4i", 0, 0.5, 0.2993], ["Al", "1a", 0, 0, 0]]}}, "notes_on_the_results": {"notes": ["The relaxed crystal is itself among the listed phases, one built by analogy with a form of Mg₄Pt₁₅In.", "No lower state came from starting with parallel or opposed spins."]}, "run_times": {"relaxation_and_ground_state": ["The learned potential PET-MAD, first guess at the structure, which DFT may not use (20 atoms): 15 s on 4 vCPUs (Intel Xeon).", "Our DFT code, r²SCAN single point, 2 runs (20 atoms): 10 s (128 k-points, light settings) and 23 s (32 k-points, spin-polarised) on 4 vCPUs.", "Our DFT code, r²SCAN single point, 13 runs (20 atoms): from 9 s to 50 s (both of those: 128 k-points, spin-polarised, light settings) on 16 vCPUs, summing to 4.6 min.", "Our DFT code, r²SCAN relaxation, 2 runs (20 atoms): 13 s (128 k-points, 5 steps) and 32 s (864 k-points, 4 steps) on 16 vCPUs (Intel Xeon).", "Our DFT code, r²SCAN single point with band energies (20 atoms, 144 k-points, bands at 96 k-points): 25 s on 16 vCPUs (Intel Xeon).", "Our DFT code, r²SCAN single point with density of states (20 atoms, 98 k-points, 784-point k-mesh for the density of states): 22 s on 16 vCPUs (Intel Xeon).", "Our DFT code, r²SCAN+SOC single point with density of states (20 atoms, 98 k-points, 784-point k-mesh for the density of states): 1.8 min on 16 vCPUs (Intel Xeon).", "Together these used 2.1 vCPU-hours."]}}